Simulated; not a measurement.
{"material": "amorphous Si₇₃P₁₆B₁₁ oxide", "nominal_atomic_percent": {"B": 3.64, "O": 66.94, "P": 5.29, "Si": 24.13}, "how_its_cells_were_made": "The learned potential PET-MAD-S 1.6 cooled 6 melts of about 100 atoms (starting temperature 4500 K) at 120 K/ps, with its pressure corrected to DFT's, to 45% of their starting temperature, and then to 300 K in a few ps. VASP, in r²SCAN+rVV10 without spin, then relaxed each glass's atoms and volume at 0 K. Springs kept the hot anions from pairing. So fast a quench leaves more disorder than a real glass has, and the composition may really crystallise or unmix.", "cell": "Number 5 of 6. One cell's values scatter about the glass's.", "atoms_in_the_cell": {"B": 3, "O": 65, "P": 5, "Si": 24}, "structure": {"method": "A learned potential's quench, last relaxed in r²SCAN+rVV10 by our DFT code.", "cubic_cell_side_angstrom": 11.23, "positions_angstrom": {"B": [[9.99, 5.64, 7.62], [4.61, 3.08, 3.33], [4.91, 9.11, 8.09]], "O": [[1.99, 9.56, 0.67], [1.67, 6.26, 5.52], [1.17, 7.3, 2.28], [7.76, 10.59, 2.7], [8.66, 2.54, 2.99], [0.3, 0.41, 10.75], [9.23, 0.3, 9.56], [8.19, 8.26, 3.82], [4.69, 7.72, 8.16], [1.26, 5.81, 9.58], [9.35, 10.25, 0.56], [0.19, 1.99, 7.37], [7.01, 1.76, 9.74], [6.96, 0.02, 0.25], [2.38, 5.17, 3.22], [5.58, 4.06, 3.47], [10.18, 5.89, 10.83], [3.72, 7.78, 4.81], [8.85, 4.15, 0.97], [6.73, 4.96, 5.72], [7.03, 1.66, 5.04], [3.68, 5.07, 9.89], [9.48, 1.63, 0.64], [2.81, 7.36, 10.73], [2.1, 8.35, 6.91], [0.17, 2.88, 9.85], [2.3, 9.46, 9.33], [6.95, 2.37, 0.94], [8.84, 3.61, 5.41], [2.47, 1.42, 6.15], [5.74, 9.24, 3.75], [2.0, 2.1, 0.52], [4.07, 2.77, 2.12], [7.69, 0.59, 7.46], [4.03, 5.06, 5.33], [4.05, 10.02, 7.57], [1.8, 3.64, 5.2], [4.13, 2.49, 4.48], [9.08, 2.64, 8.46], [1.39, 10.79, 7.35], [7.53, 10.23, 5.36], [1.95, 1.79, 3.3], [3.47, 8.95, 2.76], [0.3, 8.11, 10.34], [2.11, 5.34, 0.66], [4.63, 9.53, 0.46], [9.06, 6.62, 1.85], [11.15, 5.01, 1.96], [5.71, 7.4, 10.48], [10.58, 7.18, 3.94], [7.15, 8.76, 0.89], [4.86, 1.43, 11.02], [10.89, 9.33, 2.6], [5.11, 7.36, 1.87], [8.52, 5.69, 4.18], [2.12, 1.42, 9.02], [6.13, 9.27, 8.75], [1.25, 8.63, 4.45], [8.97, 5.77, 6.64], [9.31, 1.04, 5.27], [5.71, 6.7, 4.07], [3.38, 0.2, 1.83], [10.3, 6.73, 8.36], [10.66, 4.48, 7.77], [7.17, 6.83, 8.49]], "P": [[6.31, 1.39, 11.1], [6.08, 7.64, 9.0], [0.34, 8.23, 3.26], [2.58, 5.83, 10.46], [8.24, 5.02, 5.53]], "Si": [[1.81, 8.66, 10.61], [9.06, 7.03, 3.4], [3.38, 9.88, 1.47], [2.55, 2.25, 4.76], [8.5, 2.65, 1.38], [1.58, 1.16, 7.48], [2.84, 1.71, 1.88], [11.1, 6.66, 9.77], [7.28, 9.58, 3.9], [7.86, 0.47, 5.87], [10.66, 2.99, 8.39], [2.26, 7.78, 5.42], [1.23, 1.72, 10.37], [2.45, 9.66, 7.76], [8.48, 2.24, 4.54], [5.62, 8.25, 0.66], [7.84, 10.19, 1.12], [9.82, 5.41, 1.09], [5.46, 5.24, 4.6], [2.48, 5.04, 4.85], [9.94, 0.31, 11.02], [8.24, 1.3, 8.79], [1.4, 5.68, 2.06], [4.71, 7.99, 3.44]]}}, "density": {"method": "The volume that VASP's r²SCAN+rVV10 gave after the learned potential's quench.", "known_error": "It was 4% from the measured density (root mean square) in 45 oxide glasses and dense films.", "g_per_cm3": 2.23}, "thermal_conductivity": {"method": "Calculated by the harmonic theory of Allen and Feldman, in r²SCAN+rVV10 without spin, by our plane-wave PAW DFT code. That relaxed the cell's atoms again at its volume, to 0.003 eV/Å, and found its force constants by perturbation theory, at 500 eV and Γ. They were interpolated to 4×4×4 wavevectors, with the long-ranged forces of the Born charges. A mode's diffusivity sums its couplings to the others by the heat flux, and we gave that sum's delta function a Gaussian's standard deviation of 1.6 meV, which is four spacings of the lower half of the modes. The modes have Bose–Einstein statistics, and the structure is frozen at every temperature. Anharmonicity, the long free paths of sound waves, any electrons' heat and a film's interfaces are left out.", "known_error": "It usually reads low, and it failed its check on films. For about 55 bulk oxide glasses at room temperature, it gave a median 0.8 of the measured value, and 0.65 to 1.1 for eight in ten. About a quarter of those were measured as diffusivities, which we multiplied by our own heat capacities. For 19 oxide and nitride films the median was 0.8 too, but that range was 0.5 to 1.6, and it predicted the changes between one laboratory's films no better than assuming none. In–Zn and In–Ga–Zn oxides read 0.45 to 0.75, and no oxide of Hf or Zr could be checked. Other temperatures are nearly unchecked, and the cold values can be much lower still, as Si₃N₄'s was at 100 K.", "at_300_k_w_per_m_k": 0.737, "along_x_y_and_z_at_300_k_w_per_m_k": [0.585, 0.727, 0.899], "by_temperature_w_per_m_k": {"100 K": 0.367, "150 K": 0.505, "200 K": 0.604, "250 K": 0.679, "300 K": 0.737, "400 K": 0.819, "500 K": 0.872, "600 K": 0.908}}, "dielectric_response": {"method": "Perturbation theory in r²SCAN+rVV10 by our DFT code, on a shifted 2×2×2 mesh, with the ions' part from the harmonic modes at Γ. One soft mode can dominate that part in a cell.", "known_error": "These weren't themselves checked against measurements. In 356 oxide cells both constants were a median 2% above those of a method in VASP, whose static constant erred by about 25% against measured oxides. That one was 1.6 to 1.8 times too high for five of nine films with much La or Zr, and only 0.4 to 0.6 of the four highest measured constants, those of Nb₂O₅, SrTa₂O₆, LaLuO₃ and a bismuth borate.", "electronic_dielectric_constant": 2.15, "static_dielectric_constant": 3.77, "mean_born_charges_e": {"B": 2.07, "O": -1.53, "P": 3.29, "Si": 3.19}}, "run_times": ["r²SCAN+rVV10 relaxation, perturbation theory with a field and Allen–Feldman sums in our DFT code (97 atoms): 467 s on 16 vCPUs (AMD EPYC)."]}